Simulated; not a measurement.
{"formula": "SrNi2Ge2", "space_group": "I4/mmm", "property": "shifts of the vibrations at Γ with pressure", "method": {"name": "harmonic modes at Γ, from force constants by perturbation theory in r²SCAN, in cells with 2% less and more volume, with the shape and atoms relaxed", "program": "The DFT code, with our own scripts for the modes and their slopes", "known_error": "In our only test on a metal, Sb, the slope was nearly twice the measured one, while in 14 insulators without moments, half of 62 measured slopes, all under 10 cm⁻¹ per GPa, were met within 0.4."}, "notes": ["A Grüneisen parameter is −d ln ν/d ln V, and a slope is that times the frequency over the bulk modulus, both at zero pressure and 0 K.", "In our tests, two codes' Grüneisen parameters differed by up to 0.15 for lines above 170 cm⁻¹, and mostly by up to 0.4 for those from 90 to 150, and none under 90 was compared. For a line near 90 cm⁻¹ that pressure softens fast, they were −5.9 and −4.4.", "In our tests on 20 non-magnetic metals in r²SCAN, 1.5 times the k-points along each axis changed the highest line's Grüneisen parameter by 3% or less in 18, and by 10 and 14% in the other two.", "The k-points can move a metal's low modes far: in our tests a denser mesh raised one by half in one metal, and made a large imaginary one real in another."], "caution": "Some of these results are doubtful; see the notes after them.", "values": {"highest_mode_slope_cm-1_per_GPa": 2.7, "highest_mode_gruneisen_parameter": 0.74, "least_gruneisen_parameter_of_modes_from_50_cm-1": 0.74, "modes": [{"frequency_cm-1": 67, "symmetry": "Eg", "allowed_in": "Raman", "gruneisen_parameter": 4.3, "slope_cm-1_per_GPa": 4.2, "kinetic_energy_and_motion": "Ni 59%, Ge 41%"}, {"frequency_cm-1": 133, "symmetry": "Eu", "allowed_in": "infrared", "gruneisen_parameter": 2.4, "slope_cm-1_per_GPa": 4.7, "kinetic_energy_and_motion": "Sr 74%, Ni 17%"}, {"frequency_cm-1": 145, "symmetry": "A2u", "allowed_in": "infrared", "gruneisen_parameter": 1.8, "slope_cm-1_per_GPa": 3.9, "kinetic_energy_and_motion": "Sr 74%, Ge 18%"}, {"frequency_cm-1": 156, "symmetry": "A1g", "allowed_in": "Raman", "gruneisen_parameter": 2.5, "slope_cm-1_per_GPa": 5.7, "kinetic_energy_and_motion": "Ge 100%"}, {"frequency_cm-1": 171, "symmetry": "B1g", "allowed_in": "Raman", "gruneisen_parameter": 1.31, "slope_cm-1_per_GPa": 3.2, "kinetic_energy_and_motion": "Ni 100%"}, {"frequency_cm-1": 223, "symmetry": "A2u", "allowed_in": "infrared", "gruneisen_parameter": 1.17, "slope_cm-1_per_GPa": 3.8, "kinetic_energy_and_motion": "Ni 59%, Ge 40%; stretches Ni–Ge"}, {"frequency_cm-1": 247, "symmetry": "Eg", "allowed_in": "Raman", "gruneisen_parameter": 0.79, "slope_cm-1_per_GPa": 2.8, "kinetic_energy_and_motion": "Ge 59%, Ni 41%; stretches Ni–Ge"}, {"frequency_cm-1": 250, "symmetry": "Eu", "allowed_in": "infrared", "gruneisen_parameter": 0.74, "slope_cm-1_per_GPa": 2.7, "kinetic_energy_and_motion": "Ni 50%, Ge 49%; stretches Ni–Ge"}], "bulk_modulus_GPa": 69, "percent_change_of_axes_for_1_percent_of_volume": {"a": 0.23, "c": 0.54}}, "structure": {"cell": {"a": 4.15, "c": 10.359}, "sites": [["Sr", "2a", 0, 0, 0], ["Ni", "4d", 0, 0.5, 0.25], ["Ge", "4e", 0, 0, 0.357]], "relaxed_in": "r²SCAN", "starting_structure": "a calculated one from the Materials Project"}, "ground_state": {"method": "r²SCAN", "program": "dft", "energy_above_hull_meV_per_atom": 0, "magnetic_order": "none"}, "notes_on_the_results": {"notes": ["If it's really a metal, free electrons largely hide the infrared lines.", "A separate calculation of its harmonic spectrum, by frozen waves, found no imaginary mode at its own wavevectors."]}, "run_times": {"this_property": ["r²SCAN relaxation in a fixed cell, 7 runs (5 atoms, 972 k-points): from 16 s (2 steps) to 21 s (3 steps) on 4 vCPUs (AMD EPYC), summing to 2.1 min.", "r²SCAN DFPT Γ-point phonons with their ground state, 3 runs (5 atoms, 972 k-points): 2.0 to 2.2 min each on 16 vCPUs (AMD EPYC), summing to 6.5 min.", "Together these used 1.9 vCPU-hours."]}}